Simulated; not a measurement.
{"formula": "CaO", "space_group": "Fm-3m", "property": "core-level shift in X-ray photoemission", "of": {"line": "Ca 2p", "reference": "calcium, in space group 225"}, "method": {"name": "r²SCAN without spin–orbit coupling, with a core electron taken out of one atom in a supercell of 32 atoms, and the valence electrons relaxed (ΔSCF). Our own script subtracts the reference crystal's result", "program": "VASP 6.6.1, with our DFT code and pydefect 0.10.1 for a charged supercell's images", "known_error": "In our tests on 16 lines of oxides with a gap, 11 shifts were 0.4 to 1.5 eV above the measured ones, by 1.1 on average, and the others, which were Ti's and those of the narrow-gap Bi₂O₂Se, were up to 0.8 below them."}, "notes": ["The hole leaves the supercell charged. The screening part includes a correction of +0.78 eV for its periodic images, with the electrons' permittivity of 3.5 that our DFT code gives in r²SCAN.", "Counted from the valence band's top, as the known error's measurements of such crystals are too, a shift tells as much of that top as of the atom's charge. Counted from the Fermi level, as most spectra are, the line would lie higher by up to that top's real distance from the conduction band. The top is r²SCAN's, whose error differs between kinds of state, so a small shift between two crystals with unlike tops may be the functional's.", "A positive shift is a higher binding energy than the reference's. The initial-state part is from the level's depth in the ground state, and the screening part is positive where the hole is screened less well than in the reference. Satellites, vibrations and surfaces are left out.", "The level's depth is from the crystal's own cell, and the screening part from two runs of the supercell with the same settings, with the hole and without. There the hole's atom is a species of its own, and the others may have softer PAW files.", "The reference was calculated at its measured structure.", "The remaining notes are on the crystal's structure and ground state.", "The gap in r²SCAN is typically 20 to 30% too narrow, by our tests."], "structure": {"cell": {"a": 4.795}, "sites": [["Ca", "4a", 0, 0, 0], ["O", "4b", 0.5, 0.5, 0.5]], "relaxed_in": "r²SCAN", "starting_structure": "a measured one from the Crystallography Open Database"}, "values": {"binding_energy_from_the_valence_band_top_eV": 343.58, "binding_energy_shift_eV": -2.62, "initial_state_part_eV": -5.15, "screening_part_eV": 2.53, "counted_from": "the valence band's top", "reference_counted_from": "the Fermi level"}, "ground_state": {"method": "r²SCAN", "program": "our DFT code", "energy_above_hull_meV_per_atom": 0, "magnetic_order": "none"}, "run_times": {"this_property": ["Our DFT code, r²SCAN DFPT permittivity and Born charges with their ground state (2 atoms, 7×7×7 k-mesh, 7×7×7 k-mesh for the density and further k-points of its own for the field's response): 4 s on 4 vCPUs (AMD EPYC).", "pydefect, image-charge correction: 1 s on 4 vCPUs (Intel Xeon).", "Its runs, timed or not, include those on its reference."]}}